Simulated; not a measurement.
{"formula": "AgAuSn", "space_group": "R-3m", "property": "Mössbauer parameters", "of": {"nucleus": "197Au"}, "method": {"name": "r²SCAN", "program": "dft", "known_error": "Those of linear gold(I) were 11 to 38% too small, and those of square-planar gold(III) up to 1.9 mm/s off, most of all where the measured one is near zero."}, "notes": ["Spin–orbit coupling is left out, which can move the gradients at and beside Au and Sn. In our tests it moved some heavy elements' by next to nothing, and Bi's in Bi₂Se₃ by over half."], "values": {"sites": {"Au": {"isomer_shift_mm_per_s": null, "quadrupole_splitting_mm_per_s": -0.25, "Vzz_1e21_V_per_m2": -2.35, "asymmetry": 0, "Vzz_axis": "along c (along its bonds to Ag and Sn)"}}}, "structure": {"cell": {"a": 4.573, "c": 21.606}, "sites": [["Ag", "3a", 0, 0, 0], ["Ag", "3b", 0, 0, 0.5], ["Au", "6c", 0, 0, 0.1256], ["Sn", "6c", 0, 0, 0.2617]], "relaxed_in": "r²SCAN", "starting_structure": "a calculated one from the Alexandria database"}, "ground_state": {"method": "r²SCAN", "program": "dft", "energy_above_hull_meV_per_atom": 75, "magnetic_order": "none"}, "notes_on_the_results": {"notes": ["The parameters are for atoms at rest. Velocities are for the γ ray of 77.3 keV. The splitting has the sign of eQVzz, for the ground level's tabulated quadrupole moment Q of +547 mb (Stone, IAEA, INDC(NDS)-0833, 2021).", "At Au the isomer shift comes out as +2.11 mm/s.", "By Löwdin's projections in the DFT code, Au's d orbitals hold 9.68 electrons, and dxy + dx²−y² − (dxz + dyz)/2 − dz² is +0.03, with z along the axis of Vzz. These counts move charge from anions to cations, so they compare only between sites with like neighbours, and to about 0.03 electron. A positive imbalance makes Vzz more positive, but uneven p orbitals, which aren't counted, often outweigh it.", "The isomer shift is against a source in Pt, from the density at the nucleus by a straight line that is fitted to the measured shifts of 12 sites. It misses those by nearly a fifth of their range, so the shift isn't given as a value."]}, "run_times": {"this_property": ["r²SCAN single point with electric field gradients (6 atoms, 2,916 k-points): 58 s on 4 vCPUs (Intel Xeon).", "r²SCAN single point with electric field gradients on a coarser k-mesh as a check (6 atoms, 1,372 k-points): 45 s on 4 vCPUs (Intel Xeon).", "r²SCAN single point (6 atoms, 864 k-points): 31 s on 4 vCPUs (Intel Xeon).", "Together these used 8.9 vCPU-minutes."]}}